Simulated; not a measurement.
{"formula": "C14H8O4", "space_group": "P2_1/c", "property": "effective masses", "method": {"name": "r²SCAN+rVV10 without spin–orbit coupling or phonons, as the bare bands' conductivity masses, averaged over each edge's carriers at 300 K", "program": "The DFT code and BoltzTraP2 26.3.1"}, "notes": ["A carrier's mass is the harmonic mean over directions.", "The distance to the next band is the least at one k-point, among the states within 0.1 eV of the edge.", "Coordinates of k are in the reciprocal axes of the conventional cell."], "caution": "Some of these results are doubtful; see the notes after them.", "values": {"electron_mass_mₑ": 2.1, "electron_masses_by_direction_mₑ": {"at 2° from a": 1.1, "along b": 2.0, "at 2° from the normal to the ab plane": 15}, "electron_density_of_states_mass_mₑ": 3.6, "effective_density_of_conduction_states_at_300_K_per_cm3": 1.7e+20, "conduction_bottom_at": "near k = (0, 0.44, 0)", "distance_to_the_next_conduction_band_eV": 0.0, "hole_mass_mₑ": 5.8, "hole_masses_by_direction_mₑ": {"along b": 3.9, "at 21° from [101]": 4.5, "at 26° from [10−1]": 28}, "hole_density_of_states_mass_mₑ": 12, "effective_density_of_valence_states_at_300_K_per_cm3": 1e+21, "valence_top_at": "near k = (0.37, 0.42, 0.25)", "distance_to_the_next_valence_band_eV": 0.0}, "structure": {"cell": {"a": 6.067, "b": 5.144, "c": 15.297, "beta": 94.09}, "sites": [["C", "4e", 0.0009, 0.1376, 0.1396], ["C", "4e", 0.0015, 0.6828, 0.9281], ["C", "4e", 0.1663, 0.6439, 0.3024], ["C", "4e", 0.1704, 0.0051, 0.4389], ["C", "4e", 0.1748, 0.1917, 0.5104], ["C", "4e", 0.3343, 0.6745, 0.8117], ["C", "4e", 0.3389, 0.0077, 0.3797], ["H", "4e", 0.1326, -0.0048, 0.1461], ["H", "4e", 0.1642, 0.5058, 0.2487], ["H", "4e", 0.4633, 0.6693, 0.7662], ["H", "4e", 0.4812, 0.2049, 0.9366], ["O", "4e", 0.3238, 0.1434, 0.0197], ["O", "4e", 0.4951, 0.6784, 0.1139]], "relaxed_in": "r²SCAN+rVV10", "starting_structure": "a measured one from the Crystallography Open Database"}, "ground_state": {"method": "r²SCAN+rVV10", "program": "dft", "energy_above_hull_meV_per_atom": 218, "magnetic_order": "none"}, "notes_on_the_results": {"notes": ["The remaining notes are on the crystal's structure and ground state.", "Its volume ends 5% smaller than in the measured structure from which it began. The calculation leaves out thermal and zero-point expansion.", "In our tests on crystals of molecules, so narrow a gap in r²SCAN+rVV10 was typically 25 to 40% narrower than HSE06's, which may itself be too narrow."], "on_the_method": {"known_error": "We have no test on crystals of molecules or on bands as narrow as its holes', whose masses depend strongly on the functional, and whose real carriers often hop as small polarons."}}, "run_times": {"this_property": ["r²SCAN+rVV10 single point with band energies, 7 runs (52 atoms, 24 k-points): from 6 s (bands at 2 k-points) to 35 s (bands at 320 k-points) on 16 vCPUs (AMD EPYC), summing to 2.5 min.", "BoltzTraP2, band interpolation and Boltzmann transport (52 atoms, 6 bands, 523 irreducible k-points): 15 s on 4 vCPUs (AMD EPYC).", "Together these used 40 vCPU-minutes."]}}